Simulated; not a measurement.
{"formula": "CuNiRhO4", "space_group": "Imma", "property": "Bader charges", "method": {"name": "r²SCAN+U (U = 3 eV on Cu and 2.4 eV on Ni), with Bader's analysis of the density", "program": "our DFT code", "known_error": "In our tests on over 100 crystals, our DFT code's and VASP's mean charges of an element differed by 0.01 e in the median, and by about 0.3 e at most, in perchlorates, where our DFT code's match a calculation with all the electrons."}, "notes": ["A Bader charge is not an oxidation state: in a salt it's usually smaller, and in an alloy it also counts how the atoms share the space.", "Our own script averages the atoms' charges, and gives any maximum of the density on a bond between two like atoms of a non-metal or metalloid to those atoms.", "Electrons between the atoms, as in an electride, count as an atom's unless the density has a maximum there.", "The remaining notes are on the crystal's structure and ground state.", "r²SCAN+U can choose the wrong magnetic order, or give one to a crystal that really has none."], "caution": "The crystal's structure or ground state is in some doubt; see the notes after the results.", "structure": {"cell": {"a": 5.846, "b": 5.906, "c": 8.58}, "sites": [["Cu", "4e", 0, 0.25, 0.6405], ["Ni", "4c", 0.25, 0.25, 0.25], ["Rh", "4a", 0, 0, 0], ["O", "8h", 0, 0.0161, 0.2312], ["O", "8i", 0.2308, 0.25, 0.0092]], "relaxed_in": "r²SCAN+U (U = 3 eV on Cu and 2.4 eV on Ni)", "starting_structure": "a calculated one from the Alexandria database"}, "values": {"mean_charges_e": {"Cu": 1.14, "Ni": 1.36, "Rh": 1.58, "O": -1.02}, "mean_basin_volumes_Å3": {"Cu": 11.4, "Ni": 8.3, "Rh": 10.7, "O": 10.9}}, "ground_state": {"method": "r²SCAN+U", "program": "our DFT code", "energy_above_hull_meV_per_atom": 73, "magnetic_order": "ferrimagnetic"}, "notes_on_the_results": {"notes": ["The remaining notes are on the crystal's structure and ground state.", "The crystal comes out as a metal with its U, which suits insulators: a U favours moments, and an order of charges or orbitals that would open a gap can be missed.", "The ground state leaves out spin–orbit coupling, which is strong on Rh, and can change or remove the moments, and with them the order and any gap."]}, "run_times": {"this_property": ["Our DFT code, r²SCAN+U single point with Bader charges (14 atoms, 576 k-points, spin-polarised): 48 s on 16 vCPUs (AMD EPYC)."]}}